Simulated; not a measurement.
{"formula": "UTiNb2O10", "space_group": "Fddd", "property": "Seebeck coefficient against doping and temperature", "of": {"carriers": "electrons"}, "method": {"name": "Boltzmann equation at a constant relaxation time, on HSE06's bands with spin–orbit coupling, as our own script fitted them to its levels and r²SCAN's", "program": "The DFT code and BoltzTraP2 26.3.1", "known_error": "In our only tests with gaps over 1 eV in r²SCAN, on three oxides and TiCoSb, whose gaps reach 2.2 eV, it fell short of all 14 measured coefficients, typically by a third."}, "notes": ["BoltzTraP2 interpolated the bands from 63 k-points that symmetry leaves distinct, and misses further points near the edges by about 4 meV.", "Each mass is that of one parabolic band with as many electrons and the same conductivity or Seebeck coefficient.", "The values without an axis are for grains of all orientations side by side.", "While one sign of carrier conducts, the coefficient depends on how the relaxation time changes with energy, and not on its length. The second set of values has scattering in proportion to the density of states, which in doped crystals missed measurements by more, nearly always falling short, and sometimes had the wrong sign.", "Doping only moves the Fermi level in the static crystal's bands, which is crude at 10²¹ per cm³. Phonon drag and polarons are left out, and whether the crystal can be so doped or so heated isn't calculated.", "The remaining notes are on the crystal's structure and ground state.", "Where empty 5f levels set the gap, that in r²SCAN can be far narrower than a hybrid functional's, and we haven't tested it against measurement.", "With spin–orbit coupling a gap in r²SCAN is usually too narrow, so it needn't be nearer the real one than the gap without."], "caution": "Some of these results are doubtful; see the notes after them.", "values": {"net_doping_per_cm3": [1e+18, 1e+19, 1e+20, 1e+21], "seebeck_coefficient_microvolt_per_K": {"300 K": [-793, -595, -396, -196], "600 K": [-824, -626, -427, -226], "900 K": [-836, -638, -439, -237]}, "seebeck_coefficient_with_scattering_by_density_of_states_microvolt_per_K": {"300 K": [-765, -566, -368, -173], "600 K": [-814, -615, -417, -216], "900 K": [-830, -632, -434, -232]}, "seebeck_coefficient_by_axis_microvolt_per_K": {"a": {"300 K": [-817, -619, -420, -219], "600 K": [-839, -641, -442, -240], "900 K": [-847, -649, -450, -248]}, "b": {"300 K": [-785, -587, -388, -187], "600 K": [-816, -617, -418, -216], "900 K": [-828, -630, -431, -229]}, "c": {"300 K": [-736, -537, -338, -135], "600 K": [-791, -592, -393, -192], "900 K": [-815, -617, -418, -217]}}, "conductivity_over_relaxation_time_1e18_per_ohm_m_s": {"300 K": [0.00077, 0.0077, 0.076, 0.68], "600 K": [0.00037, 0.0037, 0.037, 0.34], "900 K": [0.00023, 0.0023, 0.023, 0.22]}, "conductivity_over_relaxation_time_by_axis_1e18_per_ohm_m_s": {"a": {"300 K": [0.00085, 0.0085, 0.084, 0.8], "600 K": [0.00048, 0.0047, 0.047, 0.45], "900 K": [0.00032, 0.0032, 0.032, 0.3]}, "b": {"300 K": [0.0013, 0.013, 0.13, 1.1], "600 K": [0.00057, 0.0057, 0.057, 0.52], "900 K": [0.00035, 0.0035, 0.035, 0.32]}, "c": {"300 K": [0.00018, 0.0018, 0.018, 0.13], "600 K": [6e-05, 0.0006, 0.0059, 0.051], "900 K": [3.3e-05, 0.00033, 0.0033, 0.03]}}, "fermi_level_above_the_conduction_band_bottom_eV": {"300 K": [-0.2, -0.14, -0.08, -0.02], "600 K": [-0.45, -0.33, -0.21, -0.08], "900 K": [-0.7, -0.52, -0.34, -0.16]}, "conductivity_mass_in_electron_masses": {"300 K": [37, 37, 37, 41], "600 K": [76, 76, 77, 83], "900 K": [120, 120, 120, 130]}, "seebeck_mass_in_electron_masses": {"300 K": [10, 10, 10, 9.3], "600 K": [6.5, 6.5, 6.4, 6.0], "900 K": [4.7, 4.7, 4.7, 4.4]}, "highest_power_factor_over_relaxation_time_1e10_W_per_m_K2_s": {"300 K": 2.6, "600 K": 1.7, "900 K": 1.2}, "doping_at_that_power_factor_per_cm3": {"300 K": 9e+20, "600 K": 1e+21, "900 K": 1e+21}, "seebeck_coefficient_at_that_power_factor_microvolt_per_K": {"300 K": -203, "600 K": -226, "900 K": -237}, "gap_of_these_bands_eV": 3.95}, "structure": {"origin_choice": 2, "cell": {"a": 7.239, "b": 12.479, "c": 16.902}, "sites": [["U", "8a", 0.125, 0.125, 0.125], ["Ti", "8b", 0.125, 0.125, 0.625], ["Nb", "16g", 0.125, 0.125, 0.4029], ["O", "16f", 0.125, 0.3289, 0.125], ["O", "16g", 0.125, 0.125, 0.0197], ["O", "16g", 0.125, 0.125, 0.5085], ["O", "32h", 0.0746, 0.2735, 0.8744]], "relaxed_in": "r²SCAN", "starting_structure": "a calculated one from the Materials Project"}, "ground_state": {"method": "r²SCAN", "program": "dft", "energy_above_hull_meV_per_atom": 0, "magnetic_order": "none"}, "notes_on_the_results": {"notes": ["The electrons are so heavy that they may hop rather than move in bands, which the calculation assumes.", "The bands are r²SCAN's, corrected by a fit to HSE06's own levels at 48 k-points. Near the edges the fit misses a point that is left out of it by about 14 meV, on average.", "The bands have a gap of 3.95 eV, against a gap of 2.31 eV in r²SCAN with spin–orbit coupling. HSE06 places f bands only roughly, so these results would be unreliable if the narrow f bands of U lay near a band edge, which this calculation doesn't tell.", "Within 0.3 eV of their bottom, the conduction bands have minima at Γ (one valley), at the zone-boundary point k = (0, 0, 1) (one valley, 0.03 eV higher) and at the zone-boundary point k = (0.5, 0.5, 0.5) (one valley, shared by 2 bands, 0.09 eV higher). Here k is in the reciprocal axes of the conventional cell. Near the valence band's top the fit misses one of HSE06's own levels by 42 meV. Valleys with a barrier of under 15 meV between them count as one.", "The electrons are so heavy that their band is probably the f band of U, so these values are unreliable.", "The highest power factor is sought among the dopings of 10¹⁷ to 10²¹ per cm³ that give the coefficient the carriers' own sign, and leave the Fermi level within 0.5 eV of the gap. At 600 and 900 K it is still rising at one of those limits."]}, "run_times": {"this_property": ["r²SCAN+SOC single point with band energies, 4 runs (28 atoms, 32 k-points): from 24 s (bands at 6 k-points) to 52 s (bands at 46 k-points) on 16 vCPUs, summing to 2.4 min.", "Gaussian-process model of a hybrid's correction to the bands, 4 runs: 1 to 2 s each on 4 vCPUs (AMD EPYC), summing to 6 s.", "HSE06+SOC single point with band energies, 7 runs (28 atoms, 15 k-points, bands at 6 k-points, light settings): 3.6 to 8.7 min each on 32 vCPUs, summing to 38 min.", "BoltzTraP2, band interpolation and Boltzmann transport (28 atoms, 30 bands, 63 irreducible k-points): 7 s on 4 vCPUs (AMD EPYC).", "BoltzTraP2, band interpolation and search for valleys (28 atoms, 30 bands, 63 irreducible k-points): 2 s on 4 vCPUs (AMD EPYC).", "Together these used 21 vCPU-hours."]}}